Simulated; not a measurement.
{"formula": "V2Mn3Si", "space_group": "Cmmm", "property": "relaxed structure and formation energy", "method": {"name": "r²SCAN", "program": "dft", "known_error": "On magnetic metals in our tests, it missed measured formation enthalpies by 0.08 eV per atom and volumes by 2% on average. Its competing phases and elements may have used any of our builds. Put on one zero, their energies agreed within 0.13 meV per atom in nine of ten, but about one magnetic run in fifty ended in another state."}, "notes": ["A learned potential took the relaxation's first steps, and DFT finished it. No distortion of lower symmetry was looked for, except any that an order of spins or orbitals brings, so the crystal may be unstable against one.", "The hull is built from a list of measured and predicted phases of these elements, in the same method. Most of those were relaxed by a learned potential and then loosely by DFT, which in a few left the potential's cell as it was.", "In our tests the cohesive energies of 22 transition metals missed by 0.4 eV per atom on average, and a compound carries its elements' errors in proportion.", "The states at the Fermi level are averaged over about 0.1 eV.", "A label such as Mn1 counts that element's sites, in the structure's order.", "The formation energy is relative to bcc V, antiferromagnetic δ-Mn (lower in r²SCAN than its usual form) and diamond Si.", "Our list of phases has no other structure of this formula, so none was compared.", "r²SCAN can give a metal moments that are too large, or that the real one lacks, and can choose the wrong order.", "r²SCAN's large moments on V or Mn made several metals' volumes over 5% too large in our tests."], "values": {"formation_energy_eV_per_atom": -0.317, "energy_above_hull_meV_per_atom": 38, "cohesive_energy_eV_per_atom": 4.27, "band_gap_eV": 0.0, "states_at_fermi_level_per_eV_per_atom": 0.33, "unenhanced_sommerfeld_coefficient_mJ_per_K2_per_mol_of_atoms": 0.78, "density_g_per_cm3": 6.15, "volume_Å3_per_atom": 13.28, "magnetic_order": "ferrimagnetic", "kind_of_order_is_decided_in_this_method": true, "net_moment_μB_per_formula_unit": 4.87, "dimensions_of_bonding": 3, "is_polar": false, "nearest_neighbours_Å": {"V–Mn": 2.54, "Mn–Si": 2.58}, "neighbours": {"V": "8 Mn (2 at 2.54, 4 at 2.58 and 2 at 2.65 Å), 2 Si at 2.86 Å and 4 V (2 at 3.00 and 2 at 3.15 Å)", "Mn1": "4 V at 2.54 Å, 4 Si at 2.58 Å and 4 Mn at 2.90 Å", "Mn2": "6 V (4 at 2.58 and 2 at 2.65 Å), 2 Si at 2.59 Å and 4 Mn (2 at 2.90 and 2 at 2.91 Å)", "Si": "8 Mn (4 at 2.58 and 4 at 2.59 Å) and 4 V at 2.86 Å"}, "shortest_distances_of_other_pairs_Å": {"Si–Si": 3.15}, "lowest_mixture_of_other_formulas": [{"formula": "V3Mn4Si", "space_group": "R-3m", "share_of_atoms": 0.667, "formation_energy_eV_per_atom": -0.331, "structure_is_by_analogy": true}, {"formula": "Mn2VSi", "space_group": "Fm-3m", "share_of_atoms": 0.333, "formation_energy_eV_per_atom": -0.402, "structure_is_from": "the Materials Project"}], "energy_above_that_mixture_meV_per_atom": 38}, "structure": {"cell": {"a": 4.094, "b": 12.367, "c": 3.146}, "sites": [["V", "4i", 0, 0.3385, 0], ["Mn", "2c", 0.5, 0, 0.5], ["Mn", "4j", 0, 0.1666, 0.5], ["Si", "2a", 0, 0, 0]], "relaxed_in": "r²SCAN", "before_relaxation": {"source": "a calculated one from the Alexandria database", "space_group": "Cmmm", "cell": {"a": 3.99, "b": 12.037, "c": 2.893}, "sites": [["V", "4i", 0, 0.3372, 0], ["Mn", "2c", 0.5, 0, 0.5], ["Mn", "4j", 0, 0.1673, 0.5], ["Si", "2a", 0, 0, 0]]}}, "run_times": {"relaxation_and_ground_state": ["The learned potential PET-OMat, first guess at the structure, which DFT may not use (6 atoms): 8 s on 4 vCPUs (Intel Xeon).", "r²SCAN single point, 3 runs (6 atoms, spin-polarised): from 86 s (120 k-points) to 2.9 min (486 k-points, light settings) on 4 vCPUs (AMD EPYC), summing to 7.0 min.", "r²SCAN relaxation, 3 runs (spin-polarised): from 10 s (6 atoms, 432 k-points, 4 steps) to 37 s (6 atoms, 560 k-points, 22 steps) on 16 vCPUs (AMD EPYC), summing to 66 s.", "r²SCAN single point, 22 runs (spin-polarised): from 12 s to 39 s (both of those: 6 atoms, 384 k-points, light settings) on 4 vCPUs (AMD EPYC), summing to 8.3 min.", "r²SCAN single point, 12 runs (12 atoms, spin-polarised): from 8 s (192 k-points, light settings) to 17 s (576 k-points) on 16 vCPUs (AMD EPYC), summing to 2.4 min.", "r²SCAN single point with band energies (6 atoms, 1,080 k-points, bands at 412 k-points, spin-polarised): 14 s on 16 vCPUs (AMD EPYC).", "Together these used 2.0 vCPU-hours."]}}